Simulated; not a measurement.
{"formula": "EuOs4B4", "space_group": "P4_2/n", "property": "orbital make-up of the electronic states", "method": {"name": "r²SCAN, with Löwdin's projections of the states", "program": "our DFT code", "known_error": "In our tests on 61 crystals, our DFT code and VASP agreed within 0.05 eV on a centre and 1 point on a share nine times in ten, but another choice of orbitals often changes a share by 10 to 60% of itself, and typically moves a centre by 0.1 eV, or by 0.3 for an early metal's d and 0.7 for a metal's p."}, "notes": ["Our DFT code projects the states on free atoms' orbitals, made orthogonal by Löwdin's method, and our own script averages over energy, so counts and shares are approximate.", "A shell's centre is the mean energy of the middle 80% of its filled states, over all its element's atoms, and its marks are the means around their 10% and 90% points. Its count includes its share of the bonds, so a formally empty shell has one too.", "Energies are from the Fermi level, and states are counted down to −12 eV, or −17 for Eu 5d and B 2p. A shell may have gaps between its marks, so its centre is a mean and needn't be a level. Weight in a distant band can pull a mark far out, and the centre too.", "Densities of states are of both spins, and are converged to about 5%, except beside narrow peaks and in dips. Those at the Fermi level are averaged over about 0.1 eV, so beside a steep edge they take in its tail.", "The rest of the states lies in shells that aren't named, such as most elements' outer s, or in no orbital, as between the atoms. Most metals' empty p shells aren't projected on, so their neighbours' counts and shares take in part of that weight.", "The d shell of Eu is wide enough to take in part of the neighbours' states, so its weight in the filled states and at the Fermi level can be too high.", "These states are calculated without spin–orbit coupling, which would split Eu 4f and Os 5d.", "The remaining notes are on the crystal's structure and ground state.", "r²SCAN puts Eu's filled 4f levels too high, which narrows the gap of a compound of divalent Eu or closes it, and its volume can be 5% too small. It also binds trivalent Eu too weakly, by about 0.6 eV for each Eu atom beyond its usual error, in our test against measurement.", "r²SCAN can choose the wrong magnetic order in a metal."], "values": {"filled_shells": {"Eu 5d": {"electrons_per_atom": 1.8, "centre_eV": -3.51, "lower_mark_eV": -9.7, "upper_mark_eV": -0.5}, "Eu 4f": {"electrons_per_atom": 6.7, "centre_eV": -0.55, "lower_mark_eV": -0.8, "upper_mark_eV": -0.3}, "Os 5d": {"electrons_per_atom": 6.8, "centre_eV": -3.53, "lower_mark_eV": -7.0, "upper_mark_eV": -0.8}, "B 2p": {"electrons_per_atom": 2.5, "centre_eV": -4.72, "lower_mark_eV": -8.3, "upper_mark_eV": -1.7}}, "states_at_the_fermi_level_per_eV_per_atom": 0.64, "mean_states_per_eV_per_atom_in_ranges_from_the_fermi_level": {"−1.5 to 0 eV": 1.01, "−0.3 to 0 eV": 0.84, "0 to 0.3 eV": 0.48, "0 to 1.5 eV": 0.31}, "shares_at_the_fermi_level_percent": {"Os 5d": 62, "Eu 4f": 18, "B 2p": 9, "Eu 5d": 6, "the rest": 5}, "states_at_the_fermi_level_per_eV_per_atom_of_its_element": {"Eu 5d": 0.32, "Eu 4f": 1.04, "Os 5d": 0.89, "B 2p": 0.13}}, "structure": {"origin_choice": 2, "cell": {"a": 7.567, "c": 3.997}, "sites": [["Eu", "2a", 0.25, 0.25, 0.25], ["Os", "8g", 0.1054, 0.6416, 0.1367], ["B", "8g", 0.0321, 0.9138, 0.1385]], "relaxed_in": "r²SCAN", "starting_structure": "a calculated one from the Materials Project"}, "ground_state": {"method": "r²SCAN", "program": "our DFT code", "energy_above_hull_meV_per_atom": 0, "magnetic_order": "ferromagnetic"}, "notes_on_the_results": {"notes": ["Within 1.5 eV of the Fermi level the density of states, per eV and atom and averaged over about 0.1 eV, is highest (2.05) at −0.65 eV. It stays above half of that from −0.78 to −0.28 eV. Within 1.5 eV of the Fermi level it is lowest (0.15) at +0.65 eV."]}, "run_times": {"this_property": ["Our DFT code, r²SCAN single point with density of states (18 atoms, 225 k-points, 1,377-point k-mesh for the density of states, spin-polarised): 81 s on 16 vCPUs (AMD EPYC)."]}}